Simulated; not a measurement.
{"formula": "ZrTi2O", "space_group": "Cmmm", "property": "plasma frequency and Fermi velocity", "method": {"name": "r²SCAN", "program": "The DFT code and BoltzTraP2 26.3.1", "known_error": "In our tests on 28 metals, its plasma frequencies missed the measured ones by 13% in the median and were mostly too high, most of all in the magnets Fe and FeSn, at 1.7 and 2.6 times the measured."}, "notes": ["BoltzTraP2 interpolated the bands from 531 irreducible k-points. The sums over the Fermi surface are at 300 K, without spin–orbit coupling. The plasma frequency is Drude's, unscreened. All electrons are taken to have one mean free path λ, which isn't calculated. Correlations that make electrons heavier are left out."], "caution": "The crystal's structure or ground state is in some doubt; see the notes after the results.", "structure": {"cell": {"a": 4.664, "b": 8.401, "c": 3.022}, "sites": [["Zr", "2a", 0, 0, 0], ["Ti", "4j", 0, 0.3293, 0.5], ["O", "2b", 0.5, 0, 0]], "relaxed_in": "r²SCAN", "starting_structure": "a calculated one from the Materials Project"}, "values": {"plasma_frequency_eV": 3.62, "rms_fermi_velocity_1e5_m_per_s": 3.62, "resistivity_times_mean_free_path_1e-16_ohm_m2": 14.8, "lowest_plasma_frequency_eV": 3.24, "highest_plasma_frequency_eV": 4.04, "resistivity_times_mean_free_path_along_best_axis_1e-16_ohm_m2": 11.2, "resistivity_times_mean_free_path_along_worst_axis_1e-16_ohm_m2": 23.0}, "ground_state": {"method": "r²SCAN", "program": "dft", "energy_above_hull_meV_per_atom": 0, "magnetic_order": "none"}, "notes_on_the_results": {"notes": ["The plasma frequency is 4.04 eV along a, 3.53 along b and 3.24 along c, with a root mean square of 3.62.", "The resistivity times λ is 11.2 × 10⁻¹⁶ Ω m² along a, 14.3 along b and 23.0 along c, with a harmonic mean of 14.8.", "The remaining notes are on the crystal's structure and ground state.", "Learned potentials relaxed some other structures of this formula and put them higher, and DFT didn't calculate them, so one may still be lower."]}, "run_times": {"this_property": ["r²SCAN single point with band energies, 3 runs (4 atoms, 800 k-points): from 7 s (bands at 217 k-points) to 11 s (bands at 531 k-points) on 4 vCPUs (AMD EPYC), summing to 28 s.", "BoltzTraP2, band interpolation and Boltzmann transport, 2 runs (4 atoms, 4 bands): 6 s (217 irreducible k-points) and 6 s (531 irreducible k-points) on 4 vCPUs (AMD EPYC).", "Together these used 2.7 vCPU-minutes."]}}